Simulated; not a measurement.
{"formula": "YSiO2N", "space_group": "C2/c", "property": "point defect", "of": {"defect": "C on N's site", "site": ["N", "8f", 0.0421, 0.0524, 0.8732]}, "method": {"name": "HSE06 supercell at one k-point, with the atoms held where r²SCAN left them after a search in PBEsol, and corrected for its size", "program": "VASP 6.6.1, with our DFT code for the band gap and the permittivities, and pydefect 0.10.1 for the correction"}, "notes": ["Only the nearest neighbours are listed, so longer bonds may be left out.", "The remaining notes are on the crystal's structure and ground state.", "The gap in r²SCAN is typically 20 to 30% too narrow, by our tests."], "caution": "Some of these results are doubtful; see the notes after them.", "structure": {"cell": {"a": 7.03, "b": 12.197, "c": 18.19, "beta": 90.86}, "sites": [["Y", "4a", 0, 0, 0], ["Y", "4e", 0, 0.0084, 0.25], ["Y", "4e", 0, 0.3186, 0.25], ["Y", "4e", 0, 0.6551, 0.25], ["Y", "8f", 0.0196, 0.3344, 0.5006], ["Si", "8f", 0.0798, 0.1722, 0.6288], ["Si", "8f", 0.205, 0.2106, 0.1211], ["Si", "8f", 0.2161, 0.4562, 0.125], ["O", "8f", 0.1383, 0.1535, 0.1982], ["O", "8f", 0.1435, 0.1555, 0.042], ["O", "8f", 0.1641, 0.4841, 0.7028], ["O", "8f", 0.1663, 0.483, 0.5465], ["O", "8f", 0.1942, 0.1769, 0.708], ["O", "8f", 0.1966, 0.175, 0.5516], ["N", "8f", 0.0421, 0.0524, 0.8732], ["N", "8f", 0.0538, 0.2888, 0.8746], ["N", "8f", 0.0966, 0.3355, 0.123]], "relaxed_in": "r²SCAN", "starting_structure": "a measured one from the Crystallography Open Database"}, "values": {"host_band_gap_eV": 5.77, "stable_charges": null, "transition_levels": [{"charges": "+3/+2", "above_valence_band_eV": 1.31, "below_conduction_band_eV": 4.46}, {"charges": "+2/0", "above_valence_band_eV": null, "below_conduction_band_eV": null}, {"charges": "0/-1", "above_valence_band_eV": 2.32, "below_conduction_band_eV": 3.45}]}, "ground_state": {"method": "r²SCAN", "program": "our DFT code", "energy_above_hull_meV_per_atom": 0, "magnetic_order": "none"}, "notes_on_the_results": {"notes": ["By its imaginary polar vibration the perfect crystal would distort at 0 K, and these numbers are for the undistorted form.", "Charges from +3 to −1 were calculated, in a supercell of 180 atoms whose images lie 12.2 Å apart. There, at one mean-value k-point, away from Γ, VASP relaxed 17 defect structures with PBEsol, and then, with r²SCAN, the best at each charge that the defect held. A relaxation stops, often at its first step in the second functional, once it is predicted to gain under 4 meV more in the first or 8 meV in the second, and that gain is counted. One that runs out of steps may have up to 50 meV left. The size correction (after Kumagai and Oba) uses a static permittivity taken as 11 to 32 by axis. In our DFT code's perturbation theory with r²SCAN a polar vibration is imaginary, at 31i cm⁻¹, so the crystal has no static permittivity of its own, and that vibration is taken as real and very soft. Of three sites it is on the one that is lowest at a charge of −1, by 0.01 and 0.03 eV in PBEsol. Its other charges were started only there, and on another site its levels may differ.", "VASP then ran HSE06 on five of the defect's structures and on the perfect cell, with the atoms held. Those are the states that were stable in r²SCAN or might become so, and the hybrid hasn't tested any other charge. The valence-band top is the perfect cell's highest level, moved by r²SCAN's step from its k-point to the true top, and the gap of 5.8 eV is HSE06's by our DFT code.", "The study in r²SCAN has these doubts. The closed shell at a charge of +1 came out unstable beside a stable open one, from whose structure it wasn't started. So a lower form or spin of it may have been missed, and its energy and levels aren't settled. The hybrid ran only on its structures, so a level beside a charge of +1 isn't settled here either.", "As the Fermi level rises through the gap, the defect's charge seems to go from +3 to +2, then 0, then −1. (+3/+2) lies 1.31 eV above the valence-band top and 4.46 eV below the conduction-band bottom. (+2/0) isn't settled, and came out 1.83 eV above the valence-band top and 3.94 eV below the conduction-band bottom. It takes more than one electron at once (negative U), and there the charge +1 lies 0.29 eV higher. (0/−1) lies 2.32 eV above the valence-band top and 3.45 eV below the conduction-band bottom.", "Counting from the valence-band top, the study from r²SCAN's energies, in the same gap, has (+3/+2) at 1.27 eV; (+2/0) at 1.77 eV; (0/−1) at 2.40 eV. Not all of that study's levels are settled.", "At a charge of −1, it has 2 Si at 1.76 Å and 2 Y at 2.36 Å, where N had 2 Si at 1.70 Å and 2 Y at 2.37 to 2.42 Å. At a charge of 0, with one unpaired electron and 68% of the atoms' spin on one C, it has 2 Si at 1.79 Å and 2 Y at 2.46 to 2.52 Å, where N had 2 Si at 1.70 Å and 2 Y at 2.37 to 2.42 Å. At a charge of +2, with one unpaired electron and 69% of the atoms' spin on one C and one N, it has 1 N at 1.48 Å and 2 Si at 1.78 to 1.86 Å, where N had 2 Si at 1.70 Å and 2 Y at 2.37 to 2.42 Å (of which 2 Y are now 2.81 to 2.86 Å away), and lies 0.7 Å off the site, and one N atom has moved 0.7 Å towards the defect's site. At a charge of +3, it has 1 N at 1.33 Å and 1 Si at 1.81 Å, where N had 2 Si at 1.70 Å and 2 Y at 2.37 to 2.42 Å (of which 2 Y are now 2.94 to 2.97 Å away and 1 Si is now 1.91 Å away), and lies 0.8 Å off the site, and one N atom has moved 0.8 Å towards the defect's site.", "HSE06 often makes so wide a gap too narrow, by a few tenths of an eV or, in the widest, by over 2 eV, so levels may lie further from one edge or both than is given, and one just inside the true gap may be missed."], "on_the_method": {"known_error": "Only two deep acceptors' levels were checked, which were 0.06 and 0.13 eV deeper than measured."}}, "run_times": {"this_property": ["Our DFT code, r²SCAN single point (60 atoms, 12 k-points): 6 s on 16 vCPUs (AMD EPYC).", "Our DFT code, HSE06 single point with band energies (60 atoms, 9 k-points, bands at 4 k-points): 9.0 min on 16 vCPUs (AMD EPYC).", "Our DFT code, r²SCAN single point with band energies (60 atoms, 30 k-points, bands at 4 k-points): 13 s on 16 vCPUs (AMD EPYC).", "Our DFT code, r²SCAN DFPT Γ-point phonons, permittivity and Born charges with their ground state (60 atoms, 12 k-points, further k-points of its own for the field's response): 3.6 min on 16 vCPUs (AMD EPYC).", "pydefect, finite-size charge corrections, 22 runs: 2 to 4 s each on 4 vCPUs, summing to 61 s.", "Its runs, timed or not, include those on the perfect crystal, and the semilocal search for the defect's structures."]}}